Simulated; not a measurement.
{"formula": "YbGeBr4", "space_group": "P2/m", "property": "a calculation that gave no result", "of": {"calculation": "an absorption spectrum with spin–orbit coupling", "settings": {"gap": "HSE06", "wavelength": 589, "thickness": 500}}, "method": {"name": "an absorption spectrum with spin–orbit coupling, for the crystal as relaxed in r²SCAN+rVV10", "program": "dft"}, "notes": ["The remaining notes are on the crystal's structure and ground state.", "r²SCAN binds trivalent Yb too weakly, by about 0.6 eV for each Yb atom beyond its usual error, and divalent YbCl₂ by 0.4, in our tests against measurement. It also puts Yb's filled 4f levels too high, which narrows the gap of a compound of divalent Yb or closes it.", "The ground state's two gaps alone don't show whether spin–orbit coupling has inverted the bands.", "With spin–orbit coupling a gap in r²SCAN+rVV10 is usually too narrow, unless the bands are inverted, so it needn't be nearer the real one than the gap without."], "caution": "The crystal's structure or ground state is in some doubt; see the notes after the results.", "structure": {"cell": {"a": 6.282, "b": 4.097, "c": 7.064, "beta": 89.94}, "sites": [["Yb", "1a", 0, 0, 0], ["Ge", "1f", 0, 0.5, 0.5], ["Br", "2m", 0.2515, 0, 0.3374], ["Br", "2n", 0.2558, 0.5, 0.8296]], "relaxed_in": "r²SCAN+rVV10", "starting_structure": "a calculated one from the Open Quantum Materials Database"}, "ground_state": {"method": "r²SCAN+rVV10", "program": "dft", "energy_above_hull_meV_per_atom": 68, "magnetic_order": "none"}, "notes_on_the_results": {"notes": ["It stopped with an error.", "The remaining notes are on the crystal's structure and ground state.", "In r²SCAN+rVV10, a gap as narrow as this crystal's is often half the real one, or less."]}, "run_times": {"this_calculation": ["r²SCAN single point, 2 runs (6 atoms): 7 s (48 k-points) and 22 s (216 k-points) on 4 vCPUs (Intel Xeon).", "r²SCAN single point with band energies (6 atoms, 128 k-points, bands at 210 k-points): 11 s on 16 vCPUs (Intel Xeon).", "r²SCAN single point with band energies (6 atoms, 128 k-points, bands at 47 k-points): 21 s on 4 vCPUs (Intel Xeon).", "r²SCAN+SOC single point with band energies (6 atoms, 90 k-points, with a search for the band edges over many further k-points): 8 s on 16 vCPUs (Intel Xeon).", "r²SCAN+SOC ground state and band symmetries (6 atoms, 96 k-points): 86 s on 16 vCPUs (Intel Xeon).", "r²SCAN single point with independent-particle optics (6 atoms, 378 k-points, 3,024-point k-mesh for the optics, 71 bands): 30 s on 16 vCPUs (AMD EPYC).", "r²SCAN+SOC single point with independent-particle optics, stopped by an error, 2 runs (6 atoms, 378 k-points, 3,024-point k-mesh for the optics, 76 empty bands): 7.4 to 7.5 min each on 16 vCPUs (AMD EPYC).", "r²SCAN+SOC single point with independent-particle optics, stopped by an error (6 atoms, 378 k-points, 3,024-point k-mesh for the optics, 76 empty bands): 14 min on 32 vCPUs (Intel Xeon).", "Together these used 12 vCPU-hours."]}}